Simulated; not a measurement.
{"formula": "Nb5Cr4Fe", "space_group": "P4/mmm", "property": "orbital make-up of the electronic states", "method": {"name": "r²SCAN, with Löwdin's projections of the states", "program": "our DFT code", "known_error": "In our tests on 61 crystals, our DFT code and VASP agreed within 0.05 eV on a centre and 1 point on a share nine times in ten, but another choice of orbitals often changes a share by 10 to 60% of itself, and typically moves a centre by 0.1 eV, or by 0.3 for an early metal's d and 0.7 for a metal's p."}, "notes": ["Our DFT code projects the states on free atoms' orbitals, made orthogonal by Löwdin's method, and our own script averages over energy, so counts and shares are approximate.", "A shell's centre is the mean energy of the middle 80% of its filled states, over all its element's atoms, and its marks are the means around their 10% and 90% points. Its count includes its share of the bonds, so a formally empty shell has one too.", "Energies are from the Fermi level, and states are counted down to −12 eV, or −17 for Nb 4d and Cr 3d. A shell may have gaps between its marks, so its centre is a mean and needn't be a level. Weight in a distant band can pull a mark far out, and the centre too.", "Densities of states are of both spins, and are converged to about 5%, except beside narrow peaks and in dips. Those at the Fermi level are averaged over about 0.1 eV, so beside a steep edge they take in its tail.", "The rest of the states lies in shells that aren't named, such as most elements' outer s, or in no orbital, as between the atoms. Most metals' empty p shells aren't projected on, so their neighbours' counts and shares take in part of that weight.", "The remaining notes are on the crystal's structure and ground state.", "r²SCAN puts the magnetic metals Cr, Fe and Co too low in energy beside many of their compounds, so one that has been made can seem unstable, most of all where that element is among its competing phases.", "r²SCAN can give a metal moments that are too large, or that the real one lacks, and can choose the wrong order."], "values": {"filled_shells": {"Nb 4d": {"electrons_per_atom": 4.2, "centre_eV": -2.27, "lower_mark_eV": -3.9, "upper_mark_eV": -0.7}, "Cr 3d": {"electrons_per_atom": 5.1, "centre_eV": -1.61, "lower_mark_eV": -3.3, "upper_mark_eV": -0.4}, "Fe 3d": {"electrons_per_atom": 6.8, "centre_eV": -2.01, "lower_mark_eV": -3.6, "upper_mark_eV": -0.7}}, "states_at_the_fermi_level_per_eV_per_atom": 0.72, "mean_states_per_eV_per_atom_in_ranges_from_the_fermi_level": {"−1.5 to 0 eV": 1.39, "−0.3 to 0 eV": 0.94, "0 to 0.3 eV": 0.63, "0 to 1.5 eV": 0.67}, "shares_at_the_fermi_level_percent": {"Cr 3d": 48, "Nb 4d": 31, "Fe 3d": 5, "the rest": 16}, "states_at_the_fermi_level_per_eV_per_atom_of_its_element": {"Nb 4d": 0.44, "Cr 3d": 0.86, "Fe 3d": 0.37}}, "structure": {"cell": {"a": 3.094, "c": 15.48}, "sites": [["Nb", "1a", 0, 0, 0], ["Nb", "2g", 0, 0, 0.2022], ["Nb", "2g", 0, 0, 0.4013], ["Cr", "2h", 0.5, 0.5, 0.1003], ["Cr", "2h", 0.5, 0.5, 0.3014], ["Fe", "1d", 0.5, 0.5, 0.5]], "relaxed_in": "r²SCAN", "starting_structure": "a guess, made by putting other elements into a known structure and scaling its cell"}, "ground_state": {"method": "r²SCAN", "program": "our DFT code", "energy_above_hull_meV_per_atom": 144, "magnetic_order": "ferrimagnetic"}, "notes_on_the_results": {"notes": ["Within 1.5 eV of the Fermi level the density of states, per eV and atom and averaged over about 0.1 eV, is highest (2.08) at −1.05 eV. Within 1.5 eV of the Fermi level it is lowest (0.51) at +0.70 eV."]}, "run_times": {"this_property": ["Our DFT code, r²SCAN single point with density of states (10 atoms, 363 k-points, 2,205-point k-mesh for the density of states, spin-polarised): 49 s on 16 vCPUs (AMD EPYC)."]}}